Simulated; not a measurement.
{"material": "amorphous B₀.₇Sc₀.₃O₁.₅ on 4H-SiC", "family": "amorphous insulators on GaN and silicon carbide", "design": {"channel": "4H-SiC", "host": "B", "guest": "Sc", "share": 0.3, "nitrogen": 0}, "what": "one periodic stack of amorphous B₀.₇Sc₀.₃O₁.₅ and 4H-SiC(0001), with two interfaces", "formula": "Sc14B32C120H24O81Si120", "method": "Quenched from the melt with the learned potential PET-MAD, and partly relaxed in r²SCAN with the channel's inner planes held. The barriers use this stack's line-up, HSE06 edges for the channel, and dielectric-dependent PBE0 edges for the vibrating glass. The channel is two mirrored halves, whose backs are capped with hydrogen and face each other across a gap.", "check_against_measurements": {"summary": "Barriers for holes were compared with 18 photoemission values from three groups, mostly of simple oxides on GaN. A change of insulator within one group's values was 0.63 eV off, against 1.03 eV for predicting no change, but among the metal oxides alone it was hardly better than predicting no change. Barriers for electrons failed the same check (1.6 eV off, no better than no change), and oxynitrides, the interface's own dipole and the other properties are unchecked.", "properties": {"barrier for holes": {"bar": "missed, with an error in a change of 0.63 eV, where 0.5 was allowed and predicting no change gives 1.03", "least_change_taken_as_resolved": "0.65 eV"}}, "failed": {"barrier for electrons": "an error in a change of 1.63 eV, against a bar of 0.50 and 1.60 for predicting no change"}}, "known_limit": "Against 12 measured cases on GaN and SiC, ten of this method's conduction edges were within about 0.8 eV, as often high as low. MgO's was about 3 eV too low, and that of an oxide of Al and Ti 1.5 eV too high. So a change in the barrier for electrons between insulators was no better than predicting none.", "caveats": ["By our own rule, a cell is partly crystallised if its cations' strongest Bragg peak is over half a perfect crystal's. Glassy ones have 0.15 to 0.4 of it, and some lie between.", "The hybrid's gaps of these glasses can miss those of real films by about 2 eV either way. Silica's is 9.9 eV against a measured 8.9 (Afanas'ev and Stesmans, 2000), and MgO's barriers on GaN are 2.3 eV for holes and 0.1 for electrons, against a measured 1.2 and 2.8 (Supardan and colleagues, 2019)."], "quench_ps": 13.8, "partly_crystallised": false, "strongest_bragg_peak_of_the_cations": 0.239, "barriers_ev": {"electrons": 1.789, "holes": 3.306}, "r2scan_gap_at_one_k_point_ev": 3.061, "largest_force_left_ev_angstrom": 0.662, "structure_from_learned_potential": {"lattice_angstrom": [[9.228, 5.328, 0.0], [-9.228, 5.328, 0.0], [0.0, 0.0, 46.923]], "sites_fractional": [["Si", 0.9986, 0.5026, 0.5829], ["Si", 0.1646, 0.8436, 0.5852], ["Si", 0.0032, 0.003, 0.5827], ["Si", 0.1647, 0.3346, 0.5838], ["Si", 0.3278, 0.6644, 0.5859], ["Si", 0.3409, 0.1729, 0.5844], ["Si", 0.5008, 0.502, 0.5835], ["Si", 0.6641, 0.8325, 0.5838], ["Si", 0.4983, 0.9984, 0.5818], ["Si", 0.6689, 0.3394, 0.5848], ["Si", 0.8338, 0.6686, 0.5847], ["Si", 0.8319, 0.1685, 0.5845], ["C", 0.1662, 0.6737, 0.5718], ["C", 0.333, 0.0026, 0.5703], ["C", 0.1703, 0.1699, 0.5706], ["C", 0.3326, 0.5014, 0.571], ["C", 0.497, 0.8301, 0.5706], ["C", 0.5034, 0.3377, 0.5702], ["C", 0.6676, 0.6686, 0.5707], ["C", 0.8334, 0.0016, 0.5716], ["C", 0.6663, 0.1693, 0.5711], ["C", 0.8329, 0.5025, 0.5701], ["C", 0.9984, 0.8353, 0.5703], ["C", 0.9981, 0.3343, 0.5702], ["Si", 0.1669, 0.6687, 0.531], ["Si", 0.3326, 0.0001, 0.5303], ["Si", 0.1678, 0.1675, 0.5305], ["Si", 0.3332, 0.5003, 0.5307], ["Si", 0.4989, 0.8318, 0.5304], ["Si", 0.5006, 0.334, 0.5303], ["Si", 0.6669, 0.6669, 0.5305], ["Si", 0.8333, 0.0003, 0.5306], ["Si", 0.667, 0.1678, 0.5306], ["Si", 0.8329, 0.5003, 0.5303], ["Si", 0.9997, 0.8332, 0.5303], ["Si", 0.9994, 0.3332, 0.5303], ["C", 0.1667, 0.5, 0.5171], ["C", 0.3333, 0.8333, 0.5171], ["C", 0.1667, 1.0, 0.5171], ["C", 0.3333, 0.3333, 0.5171], ["C", 0.5, 0.6667, 0.5171], ["C", 0.5, 0.1667, 0.5171], ["C", 0.6667, 0.5, 0.5171], ["C", 0.8333, 0.8333, 0.5171], ["C", 0.6667, 1.0, 0.5171], ["C", 0.8333, 0.3333, 0.5171], ["C", 0.0, 0.6667, 0.5171], ["C", 0.0, 0.1667, 0.5171], ["Si", 0.1667, 0.5, 0.4767], ["Si", 0.3333, 0.8333, 0.4767], ["Si", 0.1667, 1.0, 0.4767], ["Si", 0.3333, 0.3333, 0.4767], ["Si", 0.5, 0.6667, 0.4767], ["Si", 0.5, 0.1667, 0.4767], ["Si", 0.6667, 0.5, 0.4767], ["Si", 0.8333, 0.8333, 0.4767], ["Si", 0.6667, 1.0, 0.4767], ["Si", 0.8333, 0.3333, 0.4767], ["Si", 0.0, 0.6667, 0.4767], ["Si", 0.0, 0.1667, 0.4767], ["C", 0.1667, 0.6667, 0.4633], ["C", 0.3333, 0.0, 0.4633], ["C", 0.1667, 0.1667, 0.4633], ["C", 0.3333, 0.5, 0.4633], ["C", 0.5, 0.8333, 0.4633], ["C", 0.5, 0.3333, 0.4633], ["C", 0.6667, 0.6667, 0.4633], ["C", 0.8333, 0.0, 0.4633], ["C", 0.6667, 0.1667, 0.4633], ["C", 0.8333, 0.5, 0.4633], ["C", 0.0, 0.8333, 0.4633], ["C", 0.0, 0.3333, 0.4633], ["Si", 0.1667, 0.6667, 0.423], ["Si", 0.3333, 0.0, 0.423], ["Si", 0.1667, 0.1667, 0.423], ["Si", 0.3333, 0.5, 0.423], ["Si", 0.5, 0.8333, 0.423], ["Si", 0.5, 0.3333, 0.423], ["Si", 0.6667, 0.6667, 0.423], ["Si", 0.8333, 0.0, 0.423], ["Si", 0.6667, 0.1667, 0.423], ["Si", 0.8333, 0.5, 0.423], ["Si", 0.0, 0.8333, 0.423], ["Si", 0.0, 0.3333, 0.423], ["C", 1.0, 0.5, 0.4097], ["C", 0.1667, 0.8333, 0.4097], ["C", 0.0, 0.0, 0.4097], ["C", 0.1667, 0.3333, 0.4097], ["C", 0.3333, 0.6667, 0.4097], ["C", 0.3333, 0.1667, 0.4097], ["C", 0.5, 0.5, 0.4097], ["C", 0.6667, 0.8333, 0.4097], ["C", 0.5, 1.0, 0.4097], ["C", 0.6667, 0.3333, 0.4097], ["C", 0.8333, 0.6667, 0.4097], ["C", 0.8333, 0.1667, 0.4097], ["Si", 1.0, 0.5, 0.3694], ["Si", 0.1667, 0.8333, 0.3694], ["Si", 0.0, 0.0, 0.3694], ["Si", 0.1667, 0.3333, 0.3694], ["Si", 0.3333, 0.6667, 0.3694], ["Si", 0.3333, 0.1667, 0.3694], ["Si", 0.5, 0.5, 0.3694], ["Si", 0.6667, 0.8333, 0.3694], ["Si", 0.5, 1.0, 0.3694], ["Si", 0.6667, 0.3333, 0.3694], ["Si", 0.8333, 0.6667, 0.3694], ["Si", 0.8333, 0.1667, 0.3694], ["C", 0.1667, 0.6667, 0.3559], ["C", 0.3333, 0.0, 0.3559], ["C", 0.1667, 0.1667, 0.3559], ["C", 0.3333, 0.5, 0.3559], ["C", 0.5, 0.8333, 0.3559], ["C", 0.5, 0.3333, 0.3559], ["C", 0.6667, 0.6667, 0.3559], ["C", 0.8333, 0.0, 0.3559], ["C", 0.6667, 0.1667, 0.3559], ["C", 0.8333, 0.5, 0.3559], ["C", 0.0, 0.8333, 0.3559], ["C", 0.0, 0.3333, 0.3559], ["H", 0.1667, 0.6667, 0.3331], ["H", 0.3333, 0.0, 0.3331], ["H", 0.1667, 0.1667, 0.3331], ["H", 0.3333, 0.5, 0.3331], ["H", 0.5, 0.8333, 0.3331], ["H", 0.5, 0.3333, 0.3331], ["H", 0.6667, 0.6667, 0.3331], ["H", 0.8333, 0.0, 0.3331], ["H", 0.6667, 0.1667, 0.3331], ["H", 0.8333, 0.5, 0.3331], ["H", 0.0, 0.8333, 0.3331], ["H", 0.0, 0.3333, 0.3331], ["Si", 0.9996, 0.4903, 0.9987], ["Si", 0.1665, 0.8284, 0.9998], ["Si", 0.9976, 0.0028, 0.9983], ["Si", 0.164, 0.3345, 0.0025], ["Si", 0.3304, 0.669, 0.0003], ["Si", 0.3297, 0.1713, 0.9993], ["Si", 0.4991, 0.5013, 0.9991], ["Si", 0.6683, 0.8385, 0.0004], ["Si", 0.5007, 0.0065, 0.0006], ["Si", 0.6635, 0.3282, 0.0001], ["Si", 0.8317, 0.6656, 0.9982], ["Si", 0.8289, 0.1621, 0.0017], ["C", 0.162, 0.6611, 0.0138], ["C", 0.3302, 0.0014, 0.0127], ["C", 0.1641, 0.1674, 0.0137], ["C", 0.3339, 0.5029, 0.0132], ["C", 0.4985, 0.8363, 0.0127], ["C", 0.4997, 0.3355, 0.0131], ["C", 0.6654, 0.6673, 0.0128], ["C", 0.8329, 0.9987, 0.0147], ["C", 0.6653, 0.1668, 0.0151], ["C", 0.8337, 0.4976, 0.0111], ["C", 0.0001, 0.8336, 0.0114], ["C", 0.9968, 0.3296, 0.0148], ["Si", 0.1653, 0.6652, 0.0537], ["Si", 0.3326, 0.0005, 0.0532], ["Si", 0.1658, 0.1662, 0.0537], ["Si", 0.334, 0.5009, 0.0537], ["Si", 0.4999, 0.8341, 0.0534], ["Si", 0.5, 0.3339, 0.0534], ["Si", 0.6666, 0.6666, 0.0532], ["Si", 0.8336, 0.9996, 0.054], ["Si", 0.6663, 0.1666, 0.0543], ["Si", 0.8337, 0.4997, 0.0527], ["Si", 0.9999, 0.8335, 0.0526], ["Si", 0.9993, 0.3328, 0.0543], ["C", 0.1667, 0.5, 0.067], ["C", 0.3333, 0.8333, 0.067], ["C", 0.1667, 1.0, 0.067], ["C", 0.3333, 0.3333, 0.067], ["C", 0.5, 0.6667, 0.067], ["C", 0.5, 0.1667, 0.067], ["C", 0.6667, 0.5, 0.067], ["C", 0.8333, 0.8333, 0.067], ["C", 0.6667, 1.0, 0.067], ["C", 0.8333, 0.3333, 0.067], ["C", 0.0, 0.6667, 0.067], ["C", 0.0, 0.1667, 0.067], ["Si", 0.1667, 0.5, 0.1073], ["Si", 0.3333, 0.8333, 0.1073], ["Si", 0.1667, 1.0, 0.1073], ["Si", 0.3333, 0.3333, 0.1073], ["Si", 0.5, 0.6667, 0.1073], ["Si", 0.5, 0.1667, 0.1073], ["Si", 0.6667, 0.5, 0.1073], ["Si", 0.8333, 0.8333, 0.1073], ["Si", 0.6667, 1.0, 0.1073], ["Si", 0.8333, 0.3333, 0.1073], ["Si", 0.0, 0.6667, 0.1073], ["Si", 0.0, 0.1667, 0.1073], ["C", 0.1667, 0.6667, 0.1208], ["C", 0.3333, 0.0, 0.1208], ["C", 0.1667, 0.1667, 0.1208], ["C", 0.3333, 0.5, 0.1208], ["C", 0.5, 0.8333, 0.1208], ["C", 0.5, 0.3333, 0.1208], ["C", 0.6667, 0.6667, 0.1208], ["C", 0.8333, 0.0, 0.1208], ["C", 0.6667, 0.1667, 0.1208], ["C", 0.8333, 0.5, 0.1208], ["C", 0.0, 0.8333, 0.1208], ["C", 0.0, 0.3333, 0.1208], ["Si", 0.1667, 0.6667, 0.161], ["Si", 0.3333, 0.0, 0.161], ["Si", 0.1667, 0.1667, 0.161], ["Si", 0.3333, 0.5, 0.161], ["Si", 0.5, 0.8333, 0.161], ["Si", 0.5, 0.3333, 0.161], ["Si", 0.6667, 0.6667, 0.161], ["Si", 0.8333, 0.0, 0.161], ["Si", 0.6667, 0.1667, 0.161], ["Si", 0.8333, 0.5, 0.161], ["Si", 0.0, 0.8333, 0.161], ["Si", 0.0, 0.3333, 0.161], ["C", 1.0, 0.5, 0.1743], ["C", 0.1667, 0.8333, 0.1743], ["C", 0.0, 0.0, 0.1743], ["C", 0.1667, 0.3333, 0.1743], ["C", 0.3333, 0.6667, 0.1743], ["C", 0.3333, 0.1667, 0.1743], ["C", 0.5, 0.5, 0.1743], ["C", 0.6667, 0.8333, 0.1743], ["C", 0.5, 1.0, 0.1743], ["C", 0.6667, 0.3333, 0.1743], ["C", 0.8333, 0.6667, 0.1743], ["C", 0.8333, 0.1667, 0.1743], ["Si", 1.0, 0.5, 0.2146], ["Si", 0.1667, 0.8333, 0.2146], ["Si", 0.0, 0.0, 0.2146], ["Si", 0.1667, 0.3333, 0.2146], ["Si", 0.3333, 0.6667, 0.2146], ["Si", 0.3333, 0.1667, 0.2146], ["Si", 0.5, 0.5, 0.2146], ["Si", 0.6667, 0.8333, 0.2146], ["Si", 0.5, 1.0, 0.2146], ["Si", 0.6667, 0.3333, 0.2146], ["Si", 0.8333, 0.6667, 0.2146], ["Si", 0.8333, 0.1667, 0.2146], ["C", 0.1667, 0.6667, 0.2281], ["C", 0.3333, 0.0, 0.2281], ["C", 0.1667, 0.1667, 0.2281], ["C", 0.3333, 0.5, 0.2281], ["C", 0.5, 0.8333, 0.2281], ["C", 0.5, 0.3333, 0.2281], ["C", 0.6667, 0.6667, 0.2281], ["C", 0.8333, 0.0, 0.2281], ["C", 0.6667, 0.1667, 0.2281], ["C", 0.8333, 0.5, 0.2281], ["C", 0.0, 0.8333, 0.2281], ["C", 0.0, 0.3333, 0.2281], ["H", 0.1667, 0.6667, 0.2509], ["H", 0.3333, 0.0, 0.2509], ["H", 0.1667, 0.1667, 0.2509], ["H", 0.3333, 0.5, 0.2509], ["H", 0.5, 0.8333, 0.2509], ["H", 0.5, 0.3333, 0.2509], ["H", 0.6667, 0.6667, 0.2509], ["H", 0.8333, 0.0, 0.2509], ["H", 0.6667, 0.1667, 0.2509], ["H", 0.8333, 0.5, 0.2509], ["H", 0.0, 0.8333, 0.2509], ["H", 0.0, 0.3333, 0.2509], ["Sc", 0.6745, 0.6938, 0.9443], ["O", 0.6877, 0.1731, 0.6588], ["O", 0.3717, 0.6457, 0.8707], ["O", 0.2727, 0.3518, 0.8377], ["O", 0.1809, 0.8054, 0.9654], ["O", 0.3338, 0.2122, 0.7217], ["Sc", 0.5113, 0.2173, 0.6484], ["B", 0.9621, 0.5158, 0.7327], ["O", 0.507, 0.1698, 0.9257], ["B", 0.7484, 0.1977, 0.8975], ["B", 0.5021, 0.5235, 0.6461], ["O", 0.9703, 0.4356, 0.755], ["O", 0.3155, 0.206, 0.9096], ["Sc", 0.4156, 0.4256, 0.7429], ["O", 0.0117, 0.2844, 0.9277], ["O", 0.8224, 0.2799, 0.8267], ["O", 0.5101, 0.1897, 0.6938], ["B", 0.3057, 0.9647, 0.856], ["B", 0.4704, 0.259, 0.7121], ["O", 0.8204, 0.1557, 0.9677], ["B", 0.3619, 0.1154, 0.9193], ["O", 0.3703, 0.4855, 0.7082], ["B", 0.2696, 0.8613, 0.9072], ["B", 0.422, 0.5904, 0.89], ["B", 0.8731, 0.0209, 0.6975], ["Sc", 0.1497, 0.9362, 0.8151], ["O", 0.2643, 0.972, 0.9195], ["Sc", 0.1414, 0.4984, 0.6458], ["O", 0.437, 0.5875, 0.7687], ["O", 0.8676, 0.507, 0.809], ["O", 0.0267, 0.0112, 0.618], ["B", 0.3338, 0.4193, 0.6829], ["O", 0.4663, 0.9425, 0.7269], ["O", 0.3276, 0.1961, 0.9654], ["O", 0.666, 0.6503, 0.803], ["B", 0.085, 0.6853, 0.6943], ["O", 0.1505, 0.3328, 0.6181], ["B", 0.7437, 0.0477, 0.7404], ["O", 0.498, 0.9918, 0.6161], ["O", 0.5356, 0.4993, 0.8504], ["O", 0.6424, 0.9559, 0.7593], ["O", 0.5783, 0.3987, 0.7218], ["O", 0.525, 0.8622, 0.6563], ["O", 0.5052, 0.0337, 0.9658], ["O", 0.4031, 0.987, 0.6607], ["O", 0.93, 0.8382, 0.8064], ["O", 0.2577, 0.7473, 0.9222], ["Sc", 0.8689, 0.0587, 0.9378], ["B", 0.0465, 0.3608, 0.9516], ["B", 0.2511, 0.745, 0.9515], ["O", 0.838, 0.19, 0.7456], ["Sc", 0.3713, 0.2961, 0.8701], ["O", 0.151, 0.0402, 0.6592], ["Sc", 0.8609, 0.5331, 0.6447], ["O", 0.8267, 0.5008, 0.728], ["B", 0.7042, 0.7676, 0.8922], ["O", 0.5503, 0.6584, 0.6574], ["O", 0.7357, 0.727, 0.8665], ["O", 0.3936, 0.7895, 0.7677], ["O", 0.6424, 0.2973, 0.9655], ["O", 0.25, 0.0553, 0.8547], ["O", 0.5619, 0.6805, 0.9032], ["O", 0.0805, 0.5995, 0.7173], ["O", 0.3095, 0.6477, 0.6203], ["B", 0.6767, 0.3622, 0.8754], ["O", 0.2582, 0.0605, 0.7828], ["O", 0.9939, 0.5, 0.6175], ["B", 0.6694, 0.5778, 0.8619], ["O", 0.0517, 0.4864, 0.8355], ["O", 0.7432, 0.511, 0.872], ["O", 0.3187, 0.6804, 0.9652], ["O", 0.7305, 0.08, 0.906], ["B", 0.9651, 0.3356, 0.8342], ["O", 0.9906, 0.0177, 0.9643], ["Sc", 0.0472, 0.1771, 0.6498], ["O", 0.1618, 0.3514, 0.9671], ["Sc", 0.4445, 0.5073, 0.8116], ["O", 0.0884, 0.7144, 0.8264], ["O", 0.0154, 0.2425, 0.8362], ["O", 0.506, 0.4987, 0.6181], ["Sc", 0.3154, 0.3427, 0.9398], ["O", 0.3565, 0.4502, 0.8998], ["O", 0.8284, 0.1573, 0.6194], ["B", 0.3972, 0.6789, 0.7809], ["O", 0.1592, 0.8812, 0.6201], ["O", 0.7978, 0.8546, 0.9121], ["O", 0.3604, 0.6479, 0.8096], ["O", 0.1085, 0.8186, 0.6998], ["O", 0.4912, 0.5073, 0.9634], ["O", 0.8403, 0.6661, 0.6192], ["B", 0.7207, 0.4631, 0.7081], ["O", 0.2903, 0.8649, 0.8779], ["B", 0.8483, 0.3042, 0.7604], ["B", 0.5525, 0.166, 0.9529], ["Sc", 0.5617, 0.024, 0.6908], ["O", 0.1355, 0.1514, 0.8079], ["O", 0.3417, 0.9243, 0.8311], ["O", 0.199, 0.3662, 0.6718], ["Sc", 0.1577, 0.0167, 0.702], ["O", 0.746, 0.0037, 0.7124], ["O", 0.7349, 0.4754, 0.68], ["O", 0.9873, 0.0313, 0.7123], ["B", 0.9966, 0.5732, 0.8237], ["O", 0.6543, 0.8259, 0.6185], ["O", 0.0094, 0.4581, 0.9639], ["O", 0.6765, 0.8497, 0.9656], ["O", 0.7473, 0.2913, 0.7802], ["O", 0.0622, 0.6226, 0.6675], ["O", 0.8673, 0.0266, 0.6691], ["B", 0.4645, 0.9367, 0.6425], ["O", 0.9456, 0.309, 0.6581], ["O", 0.5413, 0.2663, 0.8691], ["O", 0.357, 0.3228, 0.7836], ["O", 0.6773, 0.3518, 0.62], ["O", 0.7729, 0.32, 0.8873], ["O", 0.4384, 0.4067, 0.6649], ["B", 0.798, 0.7443, 0.8048], ["B", 0.2569, 0.1811, 0.79], ["B", 0.8166, 0.2135, 0.646], ["O", 0.8151, 0.6601, 0.9639], ["B", 0.1211, 0.9743, 0.6329], ["O", 0.3617, 0.1785, 0.6186], ["B", 0.5794, 0.7816, 0.643], ["B", 0.4976, 0.8944, 0.7506], ["Sc", 0.2799, 0.7114, 0.8429], ["B", 0.1423, 0.2515, 0.8274], ["B", 0.805, 0.3593, 0.8054]]}, "structure_after_r2scan": {"lattice_angstrom": [[9.228, 5.328, 0.0], [-9.228, 5.328, 0.0], [0.0, 0.0, 46.923]], "sites_fractional": [["Si", 0.998, 0.5001, 0.5827], ["Si", 0.164, 0.8406, 0.5848], ["Si", 0.0028, 0.001, 0.5826], ["Si", 0.1642, 0.3326, 0.5836], ["Si", 0.3274, 0.6625, 0.5857], ["Si", 0.3399, 0.1703, 0.5842], ["Si", 0.4999, 0.4996, 0.5833], ["Si", 0.6643, 0.8304, 0.5837], ["Si", 0.498, 0.9968, 0.5821], ["Si", 0.668, 0.3365, 0.5846], ["Si", 0.8332, 0.6664, 0.5846], ["Si", 0.8316, 0.166, 0.5843], ["C", 0.1656, 0.6712, 0.5718], ["C", 0.3329, 0.0003, 0.5703], ["C", 0.1696, 0.1682, 0.5707], ["C", 0.3322, 0.4996, 0.571], ["C", 0.4971, 0.8292, 0.5709], ["C", 0.5027, 0.3357, 0.5703], ["C", 0.6669, 0.6665, 0.5707], ["C", 0.8331, 0.9995, 0.5716], ["C", 0.6656, 0.1669, 0.5712], ["C", 0.8325, 0.5004, 0.5703], ["C", 0.9977, 0.8333, 0.5702], ["C", 0.9976, 0.3323, 0.5702], ["Si", 0.1668, 0.6683, 0.5309], ["Si", 0.3327, 0.9997, 0.5303], ["Si", 0.1678, 0.1673, 0.5304], ["Si", 0.3331, 0.5, 0.5306], ["Si", 0.4988, 0.8316, 0.5305], ["Si", 0.5006, 0.3336, 0.5303], ["Si", 0.6669, 0.6664, 0.5305], ["Si", 0.8333, 0.9998, 0.5306], ["Si", 0.6668, 0.1674, 0.5306], ["Si", 0.8327, 0.4999, 0.5303], ["Si", 0.9995, 0.8328, 0.5303], ["Si", 0.9992, 0.3328, 0.5303], ["C", 0.1667, 0.5, 0.5171], ["C", 0.3333, 0.8333, 0.5171], ["C", 0.1667, 1.0, 0.5171], ["C", 0.3333, 0.3333, 0.5171], ["C", 0.5, 0.6667, 0.5171], ["C", 0.5, 0.1667, 0.5171], ["C", 0.6667, 0.5, 0.5171], ["C", 0.8333, 0.8333, 0.5171], ["C", 0.6667, 1.0, 0.5171], ["C", 0.8333, 0.3333, 0.5171], ["C", 0.0, 0.6667, 0.5171], ["C", 0.0, 0.1667, 0.5171], ["Si", 0.1667, 0.5, 0.4767], ["Si", 0.3333, 0.8333, 0.4767], ["Si", 0.1667, 1.0, 0.4767], ["Si", 0.3333, 0.3333, 0.4767], ["Si", 0.5, 0.6667, 0.4767], ["Si", 0.5, 0.1667, 0.4767], ["Si", 0.6667, 0.5, 0.4767], ["Si", 0.8333, 0.8333, 0.4767], ["Si", 0.6667, 1.0, 0.4767], ["Si", 0.8333, 0.3333, 0.4767], ["Si", 0.0, 0.6667, 0.4767], ["Si", 0.0, 0.1667, 0.4767], ["C", 0.1667, 0.6667, 0.4633], ["C", 0.3333, 0.0, 0.4633], ["C", 0.1667, 0.1667, 0.4633], ["C", 0.3333, 0.5, 0.4633], ["C", 0.5, 0.8333, 0.4633], ["C", 0.5, 0.3333, 0.4633], ["C", 0.6667, 0.6667, 0.4633], ["C", 0.8333, 0.0, 0.4633], ["C", 0.6667, 0.1667, 0.4633], ["C", 0.8333, 0.5, 0.4633], ["C", 0.0, 0.8333, 0.4633], ["C", 0.0, 0.3333, 0.4633], ["Si", 0.1667, 0.6667, 0.423], ["Si", 0.3333, 0.0, 0.423], ["Si", 0.1667, 0.1667, 0.423], ["Si", 0.3333, 0.5, 0.423], ["Si", 0.5, 0.8333, 0.423], ["Si", 0.5, 0.3333, 0.423], ["Si", 0.6667, 0.6667, 0.423], ["Si", 0.8333, 0.0, 0.423], ["Si", 0.6667, 0.1667, 0.423], ["Si", 0.8333, 0.5, 0.423], ["Si", 0.0, 0.8333, 0.423], ["Si", 0.0, 0.3333, 0.423], ["C", 1.0, 0.5, 0.4097], ["C", 0.1667, 0.8333, 0.4097], ["C", 0.0, 0.0, 0.4097], ["C", 0.1667, 0.3333, 0.4097], ["C", 0.3333, 0.6667, 0.4097], ["C", 0.3333, 0.1667, 0.4097], ["C", 0.5, 0.5, 0.4097], ["C", 0.6667, 0.8333, 0.4097], ["C", 0.5, 1.0, 0.4097], ["C", 0.6667, 0.3333, 0.4097], ["C", 0.8333, 0.6667, 0.4097], ["C", 0.8333, 0.1667, 0.4097], ["Si", 1.0, 0.5, 0.3694], ["Si", 0.1667, 0.8333, 0.3694], ["Si", 0.0, 0.0, 0.3694], ["Si", 0.1667, 0.3333, 0.3694], ["Si", 0.3333, 0.6667, 0.3694], ["Si", 0.3333, 0.1667, 0.3694], ["Si", 0.5, 0.5, 0.3694], ["Si", 0.6667, 0.8333, 0.3694], ["Si", 0.5, 1.0, 0.3694], ["Si", 0.6667, 0.3333, 0.3694], ["Si", 0.8333, 0.6667, 0.3694], ["Si", 0.8333, 0.1667, 0.3694], ["C", 0.1667, 0.6667, 0.3559], ["C", 0.3333, 0.0, 0.3559], ["C", 0.1667, 0.1667, 0.3559], ["C", 0.3333, 0.5, 0.3559], ["C", 0.5, 0.8333, 0.3559], ["C", 0.5, 0.3333, 0.3559], ["C", 0.6667, 0.6667, 0.3559], ["C", 0.8333, 0.0, 0.3559], ["C", 0.6667, 0.1667, 0.3559], ["C", 0.8333, 0.5, 0.3559], ["C", 0.0, 0.8333, 0.3559], ["C", 0.0, 0.3333, 0.3559], ["H", 0.1667, 0.6667, 0.3331], ["H", 0.3333, 0.0, 0.3331], ["H", 0.1667, 0.1667, 0.3331], ["H", 0.3333, 0.5, 0.3331], ["H", 0.5, 0.8333, 0.3331], ["H", 0.5, 0.3333, 0.3331], ["H", 0.6667, 0.6667, 0.3331], ["H", 0.8333, 0.0, 0.3331], ["H", 0.6667, 0.1667, 0.3331], ["H", 0.8333, 0.5, 0.3331], ["H", 0.0, 0.8333, 0.3331], ["H", 0.0, 0.3333, 0.3331], ["Si", 0.0005, 0.493, 0.0001], ["Si", 0.1684, 0.828, 0.9997], ["Si", 0.9987, 0.0011, 0.9984], ["Si", 0.1622, 0.3326, 0.0011], ["Si", 0.3312, 0.6674, 0.0008], ["Si", 0.3304, 0.1693, 0.9997], ["Si", 0.4991, 0.4986, 0.9994], ["Si", 0.6685, 0.8368, 0.0006], ["Si", 0.5023, 0.0041, 0.0011], ["Si", 0.6637, 0.3261, 0.0002], ["Si", 0.8337, 0.6642, 0.9988], ["Si", 0.8318, 0.1635, 0.0016], ["C", 0.1638, 0.6621, 0.0142], ["C", 0.3316, 0.0003, 0.0126], ["C", 0.1645, 0.1671, 0.0133], ["C", 0.3327, 0.4997, 0.0125], ["C", 0.4996, 0.8342, 0.0129], ["C", 0.5003, 0.3337, 0.0132], ["C", 0.6658, 0.666, 0.0126], ["C", 0.8334, 0.9981, 0.0144], ["C", 0.6671, 0.1656, 0.0151], ["C", 0.833, 0.4962, 0.0117], ["C", 0.0017, 0.8326, 0.0115], ["C", 0.9986, 0.3306, 0.0148], ["Si", 0.1656, 0.6654, 0.0539], ["Si", 0.3327, 0.0002, 0.0533], ["Si", 0.1657, 0.1665, 0.0535], ["Si", 0.3333, 0.4998, 0.0535], ["Si", 0.5001, 0.8338, 0.0536], ["Si", 0.5001, 0.3336, 0.0534], ["Si", 0.6666, 0.6664, 0.0533], ["Si", 0.8335, 0.9995, 0.0539], ["Si", 0.6667, 0.1665, 0.0543], ["Si", 0.8333, 0.4991, 0.053], ["Si", 0.0004, 0.8334, 0.0527], ["Si", 0.9998, 0.3327, 0.0543], ["C", 0.1667, 0.5, 0.067], ["C", 0.3333, 0.8333, 0.067], ["C", 0.1667, 1.0, 0.067], ["C", 0.3333, 0.3333, 0.067], ["C", 0.5, 0.6667, 0.067], ["C", 0.5, 0.1667, 0.067], ["C", 0.6667, 0.5, 0.067], ["C", 0.8333, 0.8333, 0.067], ["C", 0.6667, 1.0, 0.067], ["C", 0.8333, 0.3333, 0.067], ["C", 0.0, 0.6667, 0.067], ["C", 0.0, 0.1667, 0.067], ["Si", 0.1667, 0.5, 0.1073], ["Si", 0.3333, 0.8333, 0.1073], ["Si", 0.1667, 1.0, 0.1073], ["Si", 0.3333, 0.3333, 0.1073], ["Si", 0.5, 0.6667, 0.1073], ["Si", 0.5, 0.1667, 0.1073], ["Si", 0.6667, 0.5, 0.1073], ["Si", 0.8333, 0.8333, 0.1073], ["Si", 0.6667, 1.0, 0.1073], ["Si", 0.8333, 0.3333, 0.1073], ["Si", 0.0, 0.6667, 0.1073], ["Si", 0.0, 0.1667, 0.1073], ["C", 0.1667, 0.6667, 0.1208], ["C", 0.3333, 0.0, 0.1208], ["C", 0.1667, 0.1667, 0.1208], ["C", 0.3333, 0.5, 0.1208], ["C", 0.5, 0.8333, 0.1208], ["C", 0.5, 0.3333, 0.1208], ["C", 0.6667, 0.6667, 0.1208], ["C", 0.8333, 0.0, 0.1208], ["C", 0.6667, 0.1667, 0.1208], ["C", 0.8333, 0.5, 0.1208], ["C", 0.0, 0.8333, 0.1208], ["C", 0.0, 0.3333, 0.1208], ["Si", 0.1667, 0.6667, 0.161], ["Si", 0.3333, 0.0, 0.161], ["Si", 0.1667, 0.1667, 0.161], ["Si", 0.3333, 0.5, 0.161], ["Si", 0.5, 0.8333, 0.161], ["Si", 0.5, 0.3333, 0.161], ["Si", 0.6667, 0.6667, 0.161], ["Si", 0.8333, 0.0, 0.161], ["Si", 0.6667, 0.1667, 0.161], ["Si", 0.8333, 0.5, 0.161], ["Si", 0.0, 0.8333, 0.161], ["Si", 0.0, 0.3333, 0.161], ["C", 1.0, 0.5, 0.1743], ["C", 0.1667, 0.8333, 0.1743], ["C", 0.0, 0.0, 0.1743], ["C", 0.1667, 0.3333, 0.1743], ["C", 0.3333, 0.6667, 0.1743], ["C", 0.3333, 0.1667, 0.1743], ["C", 0.5, 0.5, 0.1743], ["C", 0.6667, 0.8333, 0.1743], ["C", 0.5, 1.0, 0.1743], ["C", 0.6667, 0.3333, 0.1743], ["C", 0.8333, 0.6667, 0.1743], ["C", 0.8333, 0.1667, 0.1743], ["Si", 1.0, 0.5, 0.2146], ["Si", 0.1667, 0.8333, 0.2146], ["Si", 0.0, 0.0, 0.2146], ["Si", 0.1667, 0.3333, 0.2146], ["Si", 0.3333, 0.6667, 0.2146], ["Si", 0.3333, 0.1667, 0.2146], ["Si", 0.5, 0.5, 0.2146], ["Si", 0.6667, 0.8333, 0.2146], ["Si", 0.5, 1.0, 0.2146], ["Si", 0.6667, 0.3333, 0.2146], ["Si", 0.8333, 0.6667, 0.2146], ["Si", 0.8333, 0.1667, 0.2146], ["C", 0.1667, 0.6667, 0.2281], ["C", 0.3333, 0.0, 0.2281], ["C", 0.1667, 0.1667, 0.2281], ["C", 0.3333, 0.5, 0.2281], ["C", 0.5, 0.8333, 0.2281], ["C", 0.5, 0.3333, 0.2281], ["C", 0.6667, 0.6667, 0.2281], ["C", 0.8333, 0.0, 0.2281], ["C", 0.6667, 0.1667, 0.2281], ["C", 0.8333, 0.5, 0.2281], ["C", 0.0, 0.8333, 0.2281], ["C", 0.0, 0.3333, 0.2281], ["H", 0.1667, 0.6667, 0.2509], ["H", 0.3333, 0.0, 0.2509], ["H", 0.1667, 0.1667, 0.2509], ["H", 0.3333, 0.5, 0.2509], ["H", 0.5, 0.8333, 0.2509], ["H", 0.5, 0.3333, 0.2509], ["H", 0.6667, 0.6667, 0.2509], ["H", 0.8333, 0.0, 0.2509], ["H", 0.6667, 0.1667, 0.2509], ["H", 0.8333, 0.5, 0.2509], ["H", 0.0, 0.8333, 0.2509], ["H", 0.0, 0.3333, 0.2509], ["Sc", 0.6779, 0.681, 0.9452], ["O", 0.6871, 0.1614, 0.6592], ["O", 0.404, 0.6349, 0.8711], ["O", 0.3316, 0.3459, 0.838], ["O", 0.1851, 0.8044, 0.9651], ["O", 0.3342, 0.2011, 0.7215], ["Sc", 0.5087, 0.1994, 0.6467], ["B", 0.9668, 0.491, 0.7324], ["O", 0.5033, 0.1555, 0.9266], ["B", 0.8735, 0.2646, 0.9087], ["B", 0.5024, 0.5172, 0.6458], ["O", 0.9855, 0.4241, 0.7559], ["O", 0.3196, 0.1946, 0.9089], ["Sc", 0.4254, 0.4164, 0.7421], ["O", 0.007, 0.3238, 0.9244], ["O", 0.8759, 0.2639, 0.8295], ["O", 0.5082, 0.1751, 0.6935], ["B", 0.3591, 0.962, 0.8564], ["B", 0.4702, 0.245, 0.7119], ["O", 0.8358, 0.1651, 0.9675], ["B", 0.3615, 0.1009, 0.9189], ["O", 0.3751, 0.4785, 0.7085], ["B", 0.286, 0.8519, 0.9064], ["B", 0.4568, 0.5815, 0.8901], ["B", 0.8746, 0.0141, 0.6969], ["Sc", 0.2023, 0.9305, 0.8153], ["O", 0.2656, 0.9577, 0.9167], ["Sc", 0.1418, 0.4947, 0.6452], ["O", 0.4779, 0.5844, 0.7688], ["O", 0.9077, 0.4895, 0.8135], ["O", 0.0271, 0.0083, 0.6181], ["B", 0.3358, 0.414, 0.6829], ["O", 0.4647, 0.9186, 0.7269], ["O", 0.3278, 0.1915, 0.9655], ["O", 0.7191, 0.6433, 0.8019], ["B", 0.0807, 0.6713, 0.6944], ["O", 0.1497, 0.3304, 0.6181], ["B", 0.7503, 0.0395, 0.7402], ["O", 0.4969, 0.9936, 0.6169], ["O", 0.5894, 0.5039, 0.8508], ["O", 0.6491, 0.9493, 0.7591], ["O", 0.5815, 0.3833, 0.7217], ["O", 0.525, 0.8544, 0.6559], ["O", 0.5135, 0.0271, 0.9662], ["O", 0.3961, 0.9702, 0.6613], ["O", 0.9839, 0.8307, 0.8039], ["O", 0.2607, 0.736, 0.9223], ["Sc", 0.8428, 0.0247, 0.9405], ["B", 0.0439, 0.3743, 0.9517], ["B", 0.2521, 0.7394, 0.9518], ["O", 0.8494, 0.18, 0.7455], ["Sc", 0.4303, 0.2966, 0.8722], ["O", 0.1493, 0.0304, 0.6593], ["Sc", 0.8588, 0.5271, 0.6441], ["O", 0.8234, 0.4531, 0.7278], ["B", 0.737, 0.7674, 0.8927], ["O", 0.5529, 0.6527, 0.6571], ["O", 0.7762, 0.7365, 0.8672], ["O", 0.4086, 0.7688, 0.7686], ["O", 0.6424, 0.2916, 0.9655], ["O", 0.3158, 0.0619, 0.8546], ["O", 0.5938, 0.6737, 0.9027], ["O", 0.0796, 0.5831, 0.7167], ["O", 0.3106, 0.6471, 0.6203], ["B", 0.7493, 0.3856, 0.8813], ["O", 0.313, 0.0569, 0.7836], ["O", 0.9935, 0.496, 0.6174], ["B", 0.7223, 0.5875, 0.8627], ["O", 0.1015, 0.477, 0.8373], ["O", 0.8037, 0.5333, 0.8737], ["O", 0.3201, 0.6766, 0.9657], ["O", 0.7933, 0.121, 0.908], ["B", 0.0187, 0.325, 0.8368], ["O", 0.9924, 0.0137, 0.9643], ["Sc", 0.0497, 0.1743, 0.6494], ["O", 0.1518, 0.3458, 0.9644], ["Sc", 0.4979, 0.5038, 0.8118], ["O", 0.1305, 0.7029, 0.828], ["O", 0.0748, 0.2367, 0.8393], ["O", 0.5033, 0.4931, 0.6179], ["Sc", 0.3236, 0.334, 0.9399], ["O", 0.394, 0.4436, 0.9001], ["O", 0.828, 0.1527, 0.6192], ["B", 0.4331, 0.6701, 0.7818], ["O", 0.1577, 0.8758, 0.6198], ["O", 0.8186, 0.852, 0.914], ["O", 0.4094, 0.6419, 0.8109], ["O", 0.0993, 0.8021, 0.7012], ["O", 0.4937, 0.5016, 0.9634], ["O", 0.839, 0.6616, 0.6192], ["B", 0.7242, 0.441, 0.708], ["O", 0.335, 0.8618, 0.8785], ["B", 0.8675, 0.2911, 0.7624], ["B", 0.5555, 0.1581, 0.9531], ["Sc", 0.5595, 0.0103, 0.6909], ["O", 0.1877, 0.1426, 0.8094], ["O", 0.3876, 0.9148, 0.8314], ["O", 0.2005, 0.3621, 0.6723], ["Sc", 0.1545, 0.0021, 0.7016], ["O", 0.7475, 0.9956, 0.7121], ["O", 0.7408, 0.4699, 0.6805], ["O", 0.9861, 0.0198, 0.712], ["B", 0.0404, 0.5603, 0.8265], ["O", 0.6571, 0.8227, 0.6185], ["O", 0.0112, 0.469, 0.9651], ["O", 0.6768, 0.8437, 0.9652], ["O", 0.7799, 0.2727, 0.7853], ["O", 0.061, 0.6158, 0.6673], ["O", 0.8691, 0.0225, 0.6686], ["B", 0.4604, 0.9258, 0.6425], ["O", 0.9454, 0.3027, 0.6579], ["O", 0.6095, 0.2887, 0.8765], ["O", 0.3991, 0.3177, 0.7834], ["O", 0.675, 0.3443, 0.62], ["O", 0.8552, 0.3666, 0.8936], ["O", 0.4387, 0.4015, 0.6647], ["B", 0.8517, 0.7364, 0.803], ["B", 0.308, 0.1758, 0.7907], ["B", 0.8162, 0.2053, 0.646], ["O", 0.8215, 0.6565, 0.9644], ["B", 0.1194, 0.968, 0.6327], ["O", 0.3589, 0.1724, 0.6186], ["B", 0.5811, 0.7753, 0.6426], ["B", 0.5035, 0.8774, 0.7506], ["Sc", 0.3208, 0.7028, 0.8432], ["B", 0.1989, 0.2443, 0.8292], ["B", 0.8473, 0.3418, 0.8098]]}, "definitions": "The barrier for holes is the channel's valence edge less the insulator's, and that for electrons is the insulator's conduction edge less the channel's. By our own rule, the glass's valence edge passes over one filled level for every 20 anions, which in oxides usually puts it 0.2 to 0.7 eV under the highest, and with nitrogen can put it further. Its conduction edge passes over up to as many empty levels that are spread over fewer than ten atoms.", "run_times": ["r²SCAN and HSE06 on the channel's crystal (8 atoms): 8 s on 16 vCPUs (Intel Xeon).", "melt, quench and vibrations of the glass with PET-MAD, 6 runs (125 atoms): 2,438 to 2,941 s each on 4 vCPUs (AMD EPYC).", "r²SCAN relaxation of the glass in the DFT code, 6 runs (125 atoms): 363 to 1,267 s each on 16 vCPUs (AMD EPYC, Intel Xeon).", "levels of the glass in the DFT code, once with HSE06 and twice with dielectric-dependent PBE0, 6 runs (125 atoms): 294 to 540 s each on 16 vCPUs (AMD EPYC).", "melt and quench of the insulator on the channel with PET-MAD, 10 runs (295 atoms): 1,328 to 2,166 s each on 16 vCPUs (AMD EPYC).", "r²SCAN relaxation of the stack in the DFT code, 10 runs (391 atoms): 199 to 843 s each on 16 vCPUs (Intel Xeon)."]}